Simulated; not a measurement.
{"formula": "CaAg4Au", "space_group": "F-43m", "property": "Bader charges", "method": {"name": "r²SCAN, with Bader's analysis of the density", "program": "our DFT code", "known_error": "In our tests on over 100 crystals, our DFT code's and VASP's mean charges of an element differed by 0.01 e in the median, and by about 0.3 e at most, in perchlorates, where our DFT code's match a calculation with all the electrons."}, "notes": ["A Bader charge is not an oxidation state: in a salt it's usually smaller, and in an alloy it also counts how the atoms share the space.", "Our own script averages the atoms' charges, and gives any maximum of the density on a bond between two like atoms of a non-metal or metalloid to those atoms.", "Electrons between the atoms, as in an electride, count as an atom's unless the density has a maximum there.", "The values leave out spin–orbit coupling."], "values": {"mean_charges_e": {"Ca": 1.44, "Ag": -0.19, "Au": -0.67}, "mean_basin_volumes_Å3": {"Ca": 13.8, "Ag": 19.4, "Au": 26.9}}, "structure": {"cell": {"a": 7.787}, "sites": [["Ca", "4a", 0, 0, 0], ["Ag", "16e", 0.6247, 0.6247, 0.6247], ["Au", "4c", 0.25, 0.25, 0.25]], "relaxed_in": "r²SCAN", "starting_structure": "a calculated one from the Alexandria database"}, "ground_state": {"method": "r²SCAN", "program": "our DFT code", "energy_above_hull_meV_per_atom": 73, "magnetic_order": "none"}, "run_times": {"this_property": ["Our DFT code, r²SCAN single point with Bader charges (6 atoms, 9×9×9 k-mesh): 13 s on 4 vCPUs (AMD EPYC)."]}}